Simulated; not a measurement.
{"formula": "La3Co7Ni2", "space_group": "R-3m", "property": "magnetic ground state among collinear orders", "method": {"name": "r²SCAN", "program": "dft", "known_error": "On metals of V to Ni other than oxides and halides in our tests, it told rightly whether a magnet has a net moment or is an antiferromagnet in 82 of 96, made strong magnets' net moments 14% too large on average, and gave moments to 13 of 22 that have no magnetic order. Its competing phases and elements may have used any of our builds. Put on one zero, their energies agreed within 0.13 meV per atom in nine of ten, but about one magnetic run in fifty ended in another state."}, "notes": ["The moments are spins alone, and a site's is that within a sphere whose radius is about 0.4 of its atom's shortest bond.", "A label such as La2 counts that element's sites, in the structure's order.", "Moments that are too large can reverse the polarisation's sign, as they do in iron.", "r²SCAN puts the magnetic metals Cr, Fe and Co too low in energy beside many of their compounds, so one that has been made can seem unstable, most of all where that element is among its competing phases.", "In our tests r²SCAN made most magnetic metals' net moments too large, a few by over half. A weak moment can be several times too large, and even a large one may not be real."], "caution": "Some of these results are doubtful; see the notes after them.", "structure": {"cell": {"a": 4.961, "c": 26.265}, "sites": [["La", "3a", 0, 0, 0], ["La", "6c", 0, 0, 0.138], ["Co", "3b", 0, 0, 0.5], ["Co", "18h", 0.1654, 0.8346, 0.4114], ["Ni", "6c", 0, 0, 0.3325]], "relaxed_in": "r²SCAN", "starting_structure": "a calculated one from the Alexandria database"}, "values": {"magnetic_order": "ferrimagnetic", "kind_of_order_is_decided_in_this_method": false, "net_moment_μB_per_formula_unit": 1.86, "magnetisation_T": 0.12, "site_moments_μB": {"La2": [0.1, -0.22], "Co1": 1.52, "Co2": [1.7, -1.54], "Ni": [0.16, 0.07]}, "spin_polarisation_at_fermi_level_percent": -33, "list_of_orders": [{"order": "the ground state's order (spins opposed in none of the Co2–Co2 pairs at 2.44 Å, none at 2.49 Å, half of the Co1–Co2 pairs at 2.74 Å and all of the Co2–Co2 pairs at 4.14 Å)", "energy_meV_per_magnetic_atom": -27}, {"order": "spins opposed in none of the Co2–Co2 pairs at 2.44 Å, none at 2.49 Å, none of the Co1–Co2 pairs at 2.74 Å and all of the Co2–Co2 pairs at 4.14 Å", "energy_meV_per_magnetic_atom": -18.7}, {"order": "parallel spins", "energy_meV_per_magnetic_atom": 0}]}, "ground_state": {"method": "r²SCAN", "program": "dft", "energy_above_hull_meV_per_atom": 90}, "notes_on_the_results": {"notes": ["By their coarse meshes of k-points, the list's energies can be several meV off.", "The polarisation is averaged over about 0.1 eV, and is negative since it favours the minority spin.", "The magnetic order is undecided, since most of the net moment is that of Co spins, alone or in chains or layers, on which the other spins' couplings largely cancel, and no order was obtained that differs only in that these alternate. The values are for the one that ends lowest. Spins are parallel out to 2.50 Å, and opposed in half of the Co1–Co2 pairs at 2.73 Å.", "This is the lowest state found from 20 collinear starts. The list's distances and energies, per Co, are from rougher runs with fewer k-points, on the structure relaxed from parallel spins. With the two compared states relaxed and with the full k-points, this state lies 29 meV per Co below parallel spins. The list leaves out further states, from +34 up.", "In its magnetic order, a distortion shifts atoms by up to 0.01 Å, which is averaged out in the structure that is given."]}}